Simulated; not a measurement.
{"formula": "C26H22MnN12", "space_group": "P-1", "property": "band gap", "method": {"name": "HSE06, without phonons or spin–orbit coupling", "program": "dft", "known_error": "We have no test on such magnets, and in our tests on 44 magnetic insulators of 3d metals HSE06 missed the measured gap by 0.7 eV on average."}, "notes": ["The least direct gap is taken within one spin.", "Excitations within a partly filled d shell can absorb light far below this gap.", "Coordinates of k are in the reciprocal axes of the conventional cell.", "The remaining notes are on the crystal's structure and ground state.", "r²SCAN makes azides too stable beside N₂. So an azide can seem stable though the real one would release energy by giving off N₂.", "r²SCAN+rVV10 can choose the wrong magnetic order, or give one to a crystal that really has none."], "caution": "The crystal's structure or ground state is in some doubt; see the notes after the results.", "values": {"band_gap_eV": 3.16, "gap_type": "between opposite spins", "valence_top_at": "zone-boundary point k = (0.5, 0.5, 0.5)", "conduction_bottom_at": "Γ", "least_direct_gap_eV": 3.29, "least_direct_gap_at": "zone-boundary point k = (0, 0.5, 0.5)"}, "structure": {"cell": {"a": 8.062, "b": 8.506, "c": 10.467, "alpha": 65.87, "beta": 84.05, "gamma": 70.5}, "sites": [["Mn", "1a", 0, 0, 0], ["C", "2i", 0.1121, 0.2085, 0.6149], ["C", "2i", 0.129, 0.0243, 0.6808], ["C", "2i", 0.1259, 0.7571, 0.8205], ["C", "2i", 0.1649, 0.2721, 0.4777], ["C", "2i", 0.1949, 0.9107, 0.6074], ["C", "2i", 0.2308, 0.1571, 0.406], ["C", "2i", 0.2469, 0.9738, 0.47], ["C", "2i", 0.2458, 0.5745, 0.6775], ["C", "2i", 0.2964, 0.6178, 0.1527], ["C", "2i", 0.3605, 0.8475, 0.1765], ["C", "2i", 0.4259, 0.45, 0.7408], ["C", "2i", 0.4576, 0.4931, 0.2137], ["C", "2i", 0.4781, 0.2687, 0.7579], ["N", "2i", 0.0884, 0.9229, 0.8149], ["N", "2i", 0.1173, 0.2168, 0.921], ["N", "2i", 0.1782, 0.2753, 0.9832], ["N", "2i", 0.1897, 0.7414, 0.6997], ["N", "2i", 0.2383, 0.3345, 0.0429], ["N", "2i", 0.248, 0.7933, 0.1317], ["H", "2i", 0.0621, 0.2955, 0.6716], ["H", "2i", 0.1131, 0.64, 0.91], ["H", "2i", 0.1553, 0.4144, 0.4239], ["H", "2i", 0.1498, 0.5029, 0.7227], ["H", "2i", 0.2026, 0.5753, 0.1188], ["H", "2i", 0.2411, 0.6103, 0.5647], ["H", "2i", 0.2668, 0.2128, 0.2978], ["H", "2i", 0.2966, 0.885, 0.4147], ["H", "2i", 0.3195, 0.9901, 0.1587], ["H", "2i", 0.3918, 0.2167, 0.7254], ["H", "2i", 0.4905, 0.3546, 0.2225]], "relaxed_in": "r²SCAN+rVV10", "starting_structure": "a measured one from the Crystallography Open Database"}, "ground_state": {"method": "r²SCAN+rVV10", "program": "dft", "energy_above_hull_meV_per_atom": 232, "band_gap_eV": 1.8, "magnetic_order": "ferromagnetic", "kind_of_order_is_decided_in_this_method": false}, "notes_on_the_results": {"notes": ["The valence top is in the majority spin, and the conduction bottom in the other.", "The remaining notes are on the crystal's structure and ground state.", "Its volume ends 5% smaller than in the measured structure from which it began. The calculation leaves out thermal and zero-point expansion.", "The magnetic order is undecided, since the lowest states are too close to rank with confidence. The spins lie 8.1 Å or more apart and hardly couple, so they would be paramagnetic at all but the lowest temperatures."]}, "run_times": {"this_property": ["HSE06 single point with band energies (61 atoms, 18 k-points, bands at 6 k-points, spin-polarised): 69 s on 32 vCPUs (AMD EPYC)."]}}